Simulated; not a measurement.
{"formula": "C8H20N2O4", "space_group": "P-1", "property": "relaxed structure and formation energy", "method": {"name": "r²SCAN+rVV10", "program": "dft", "known_error": "On molecular and organic crystals with hydrogen in our tests, none with a Hubbard U, it put 14 formation energies 0.1 eV per atom below their measured enthalpies, and made volumes 5% too small, on average. Its competing phases and elements may have used any of our builds. Put on one zero, their energies agreed within 0.13 meV per atom in nine of ten, but about one magnetic run in fifty ended in another state."}, "notes": ["The hull is built from a list of measured and predicted phases of these elements, in the same method. Most of those were relaxed by a learned potential and then loosely by DFT, which in a few left the potential's cell as it was.", "The formation energy leaves out zero-point energy, which matters with so much hydrogen, and in our tests those of compounds rich in N–H bonds lay 0.06 to 0.19 eV per atom below their measured enthalpies.", "The cohesive energy is relative to free atoms, and not to free molecules.", "An organic compound can lie far above the hull and still keep, since its bonds change only over high barriers.", "The groups are judged by their atoms' distances, and leave out bonds to metals.", "A label such as C1 counts that element's sites, in the structure's order.", "The formation energy is relative to graphite, H₂ molecules, O₂ molecules and N₂ molecules.", "Our list of phases has no other structure of this formula, so none was compared.", "In a crystal of molecules, the gap in r²SCAN+rVV10 was typically 35 to 45% narrower than by G₀W₀ in our tests."], "structure": {"cell": {"a": 7.145, "b": 8.961, "c": 9.196, "alpha": 103.2, "beta": 106.75, "gamma": 94.55}, "sites": [["C", "2i", -0.0054, 0.205, 0.0939], ["C", "2i", 0.0439, 0.5157, 0.8073], ["C", "2i", 0.0958, 0.3652, 0.1975], ["C", "2i", 0.3076, 0.7496, 0.5936], ["C", "2i", 0.4281, 0.2285, 0.9638], ["C", "2i", 0.4276, 0.294, 0.7115], ["C", "2i", 0.4497, 0.9056, 0.6708], ["C", "2i", 0.4767, 0.1792, 0.8107], ["H", "2i", 0.0326, 0.6013, 0.2578], ["H", "2i", 0.0514, 0.7929, 0.0294], ["H", "2i", 0.0623, 0.8716, 0.4032], ["H", "2i", 0.0691, 0.3179, 0.403], ["H", "2i", 0.117, 0.5157, 0.9293], ["H", "2i", 0.0944, 0.1197, 0.1073], ["H", "2i", 0.1358, 0.8325, 0.8762], ["H", "2i", 0.1585, 0.5449, 0.7567], ["H", "2i", 0.151, 0.9715, 0.3149], ["H", "2i", 0.2221, 0.4023, 0.1626], ["H", "2i", 0.2158, 0.0107, 0.6989], ["H", "2i", 0.2564, 0.462, 0.4405], ["H", "2i", 0.2804, 0.2772, 0.3659], ["H", "2i", 0.2706, 0.2361, 0.9373], ["H", "2i", 0.2689, 0.2983, 0.6771], ["H", "2i", 0.367, 0.8322, 0.1644], ["H", "2i", 0.462, 0.145, 0.0339], ["H", "2i", 0.4706, 0.2614, 0.6055], ["H", "2i", 0.4955, 0.5893, 0.222], ["H", "2i", 0.4866, 0.6584, 0.9659], ["O", "2i", 0.0279, 0.9138, 0.3117], ["O", "2i", 0.1259, 0.7576, 0.5451], ["O", "2i", 0.3713, 0.0894, 0.3153], ["O", "2i", 0.3878, 0.6309, 0.5873], ["N", "2i", 0.1816, 0.3558, 0.3632], ["N", "2i", 0.3666, 0.0251, 0.7226]], "relaxed_in": "r²SCAN+rVV10", "before_relaxation": {"source": "a measured one from the Crystallography Open Database", "space_group": "P-1", "cell": {"a": 7.172, "b": 9.154, "c": 9.472, "alpha": 104.37, "beta": 105.94, "gamma": 94.73}, "sites": [["C", "2i", 0.0006, 0.2067, 0.1023], ["C", "2i", 0.0341, 0.5176, 0.7965], ["C", "2i", 0.1027, 0.3642, 0.2057], ["C", "2i", 0.3063, 0.7535, 0.5939], ["C", "2i", 0.4297, 0.2302, 0.96], ["C", "2i", 0.4348, 0.287, 0.715], ["C", "2i", 0.4503, 0.9062, 0.6733], ["C", "2i", 0.4797, 0.177, 0.8116], ["H", "2i", 0.0399, 0.5829, 0.2672], ["H", "2i", 0.0436, 0.7897, 0.0042], ["H", "2i", 0.061, 0.878, 0.387], ["H", "2i", 0.0868, 0.322, 0.399], ["H", "2i", 0.0909, 0.5136, 0.9018], ["H", "2i", 0.0924, 0.1336, 0.112], ["H", "2i", 0.1131, 0.8254, 0.8678], ["H", "2i", 0.1397, 0.546, 0.7563], ["H", "2i", 0.141, 0.961, 0.316], ["H", "2i", 0.2136, 0.3978, 0.17], ["H", "2i", 0.246, 0.012, 0.705], ["H", "2i", 0.2463, 0.4504, 0.4283], ["H", "2i", 0.2743, 0.2902, 0.3689], ["H", "2i", 0.2892, 0.2361, 0.9367], ["H", "2i", 0.2938, 0.2921, 0.6874], ["H", "2i", 0.3768, 0.8289, 0.1631], ["H", "2i", 0.4616, 0.1574, 0.02], ["H", "2i", 0.4721, 0.2511, 0.6217], ["H", "2i", 0.4907, 0.6112, 0.2265], ["H", "2i", 0.4939, 0.6687, 0.9812], ["O", "2i", 0.0297, 0.9088, 0.3114], ["O", "2i", 0.127, 0.7631, 0.551], ["O", "2i", 0.3721, 0.0892, 0.3124], ["O", "2i", 0.384, 0.6361, 0.58], ["N", "2i", 0.1856, 0.3559, 0.3662], ["N", "2i", 0.369, 0.0246, 0.7259]]}}, "values": {"formation_energy_eV_per_atom": -0.455, "energy_above_hull_meV_per_atom": 68, "cohesive_energy_eV_per_atom": 4.26, "band_gap_eV": 4.17, "gap_is_direct": false, "least_direct_gap_eV": 4.19, "density_g_per_cm3": 1.28, "volume_Å3_per_atom": 7.97, "magnetic_order": "none", "covalent_groups_of_non_metals_per_formula_unit": {"C3H10N": 1, "C5H8NO3": 1, "H2O": 1}, "dimensions_of_bonding": 0, "is_polar": false, "nearest_neighbours_Å": {"H–O": 0.97, "H–N": 1.03, "C–H": 1.09, "C–O": 1.24}, "neighbours": {"C1, C2, C5 and C6": "3 H at 1.09 Å and 1 C at 1.52 Å", "C3 and C8": "1 H at 1.09 Å, 1 N at 1.46 to 1.49 Å and 2 C at 1.52 Å", "C4": "2 O at 1.25 and 1.26 Å (128° apart) and 1 C at 1.55 Å", "C7": "1 O at 1.24 Å, 1 N at 1.33 Å (O–C–N 125°) and 1 C at 1.55 Å", "H1, H2, H5, H6, H7, H8, H10, H14, H15, H16, H17, H18, H19 and H20": "1 C at 1.09 Å", "H3 and H9": "1 O at 0.97 to 0.98 Å, facing 1 O at 1.81 to 1.82 Å (O–H···O 169 to 176°)", "H4": "1 N at 1.04 Å, facing 1 O at 1.73 Å (N–H···O 175°)", "H11, H12 and H13": "1 N at 1.03 to 1.04 Å, facing 1 O at 1.76 to 1.90 Å (N–H···O 153 to 174°)", "O1": "2 H at 0.97 and 0.98 Å (105° apart)", "O2, O3 and O4": "1 C at 1.24 to 1.26 Å", "N1": "3 H at 1.04 Å and 1 C at 1.49 Å", "N2": "1 H at 1.03 Å and 2 C at 1.33 and 1.46 Å (C–N–C 124°)"}, "lowest_mixture_of_other_formulas": [{"formula": "NH3·H2O", "space_group": "Pbca", "share_of_atoms": 0.412, "formation_energy_eV_per_atom": -0.675}, {"formula": "CH4", "space_group": "I-43m", "share_of_atoms": 0.221, "formation_energy_eV_per_atom": -0.258, "structure_is_from": "the Materials Project"}, {"formula": "C", "share_of_atoms": 0.191}, {"formula": "H2O", "space_group": "R-3", "share_of_atoms": 0.176, "formation_energy_eV_per_atom": -1.067, "structure_is_from": "the Materials Project"}], "energy_above_that_mixture_meV_per_atom": 68}, "measured": ["Measured at 100 K: a = 7.172 Å, b = 9.154 Å, c = 9.472 Å, α = 104.37°, β = 105.94° and γ = 94.73° (Acta Crystallographica E, 2007; COD 2216008). The relaxed volume is 5.1% smaller. In the measured cell, the relaxed fractional coordinates put every atom but H within 0.12 Å of its measured place, and every H within 0.28 Å. A measured place of H is often rough, above all where it was found with X-rays, which hardly see H and put it too near the atom that it is bonded to."], "notes_on_the_results": {"notes": ["DFT reaches this structure both by itself and after a learned potential has taken the relaxation's first steps. No distortion of lower symmetry was looked for, except any that an order of spins or orbitals brings, so the crystal may be unstable against one.", "Its volume ends 5% smaller than in the measured structure from which it began. The calculation leaves out thermal and zero-point expansion.", "The strongest bonds, judged by their lengths, form separate C₅H₈O₃N, C₃H₁₀N and H₂O groups, and the shortest contact between those is H–O at 1.73 Å. Between atoms other than H it is O–N at 2.77 Å.", "No moments survive from a start with parallel spins.", "The band gap is indirect, from a point near k = (0.17, 0.5, −0.25) to the zone-boundary point k = (0.5, 0.5, −0.5). The least direct gap lies at the zone-boundary point k = (0.5, 0.5, −0.5). Here k is in the reciprocal axes of the conventional cell."]}, "run_times": {"relaxation_and_ground_state": ["The learned potential PET-MAD, first guess at the structure, which DFT may not use (68 atoms): 57 s on 4 vCPUs (AMD EPYC).", "r²SCAN+rVV10 single point, 2 runs (68 atoms, 16 k-points, spin-polarised): 7 to 12 s each on 16 vCPUs (AMD EPYC).", "r²SCAN+rVV10 relaxation, 4 runs (68 atoms): from 11 s (24 k-points, 2 steps) to 27 s (16 k-points, 14 steps) on 16 vCPUs (AMD EPYC), summing to 72 s.", "r²SCAN+rVV10 single point with band energies, 2 runs (68 atoms, 24 k-points): 14 s (bands at 108 k-points) and 19 s (bands at 47 k-points) on 16 vCPUs (AMD EPYC).", "Together these used 37 vCPU-minutes."]}}